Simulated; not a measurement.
{"series": "CH3CH2I* → C2H5* + I* on Rh(111)", "what_changes": "the layer that covers the face", "about": "These values are gathered from the members' own records, and the series may have further members that aren't given here. A pair of members is compared in the methods that have both. The methods disagree on it if two put it in opposite orders, each by more than any stated margin, and it's otherwise too close to tell if one is within that margin. Signs are counted likewise. A percentage is null where the mean size is within the margin. Agreement between methods doesn't show that they're right.", "quantities": [{"quantity": "the top above the free molecule, in eV", "methods_and_checks": ["Plane-wave PAW DFT. rev-vdW-DF2 made the structures and vibrations, from starts that learned potentials proposed, and r²SCAN+rVV10, optB88-vdW and RPBE are single points on those structures. optB88-vdW is close kin to rev-vdW-DF2, so their agreement shows little. RPBE has no dispersion, so it binds large fragments too weakly, to the slab and to each other. A star marks what is adsorbed. Energies are electronic, with no zero-point energy unless they say so. PET-MAD ran with D3 dispersion. A covered cell keeps its whole layer, and no barrier to getting through that is counted. Against 15 barriers of small molecules on Ru, Rh, Ir and NiAl, derived from measurements (three are those of functionals that match molecular beams, one of them RPBE), the mean absolute error was 0.41 eV (46% of the mean size) in rev-vdW-DF2, 0.50 (55%) in r²SCAN+rVV10, 0.35 (39%) in optB88-vdW and 0.16 (18%) in RPBE. On average rev-vdW-DF2 put the 7 from the gas 0.56 eV (77%) too low, the 5 splittings on the surface 0.29 eV (31%) too low and the 3 recombinations 0.28 eV (22%) too high. In rev-vdW-DF2, 29 differences between them of over 0.2 eV (0.87 on average) were 58% off, and 86% had the right sign. So rev-vdW-DF2 missed our pass mark (0.2 eV and 25%, with differences under 50% off and 85% right in sign). RPBE met it. Trends between faces are barely tested. No measured case had a halogen, a precursor or a large ligand, or was on Mo or a silicide. That check is of clean faces. Among spectators only two values were checked, water's binding among O on Ru and CO's barrier to burning among O on Rh (with 0.44 of a layer, against the measured 0.5), and the mean absolute error was 0.18 eV (20% of the mean size) in rev-vdW-DF2, 0.33 (37%) in r²SCAN+rVV10, 0.18 (21%) in optB88-vdW and 0.27 (30%) in RPBE. These are too few for a pass."], "members": [{"member": "none", "rev-vdW-DF2": -0.95, "r²SCAN+rVV10": -1.18, "optB88-vdW": -0.92, "RPBE": 0.22}, {"member": "hfac*, 2 in the cell, or 1.3 a nm² (hfac is hexafluoroacetylacetonate, C5HO2F6)", "note": "Its own record lists doubts.", "rev-vdW-DF2": -1.31, "r²SCAN+rVV10": -1.49, "optB88-vdW": -1.35, "RPBE": -0.1}, {"member": "(Cp)*, 3 in the cell, or 1.9 a nm² (Cp is cyclopentadienyl, C5H5)", "note": "Its own record lists doubts.", "rev-vdW-DF2": -0.76, "r²SCAN+rVV10": -0.97, "optB88-vdW": -0.78, "RPBE": 0.66}, {"member": "(EtCp)*, 3 in the cell, or 1.9 a nm² (EtCp is ethylcyclopentadienyl, C7H9)", "note": "Its own record lists doubts.", "rev-vdW-DF2": -0.76, "r²SCAN+rVV10": -0.88, "optB88-vdW": -0.81, "RPBE": 0.27}, {"member": "(MeCp)*, 3 in the cell, or 1.9 a nm² (MeCp is methylcyclopentadienyl, C6H7)", "note": "Its own record lists doubts.", "rev-vdW-DF2": -0.79, "r²SCAN+rVV10": -0.98, "optB88-vdW": -0.83, "RPBE": 0.65}, {"member": "acac*, 3 in the cell, or 1.9 a nm² (acac is acetylacetonate, C5H7O2)", "note": "Its own record lists doubts.", "rev-vdW-DF2": -0.74, "r²SCAN+rVV10": -0.97, "optB88-vdW": -0.77, "RPBE": 0.88}, {"member": "Me-amd*, 4 in the cell, or 2.5 a nm² (Me-amd is N,N'-dimethylacetamidinate, C4H9N2)", "note": "Its own record lists doubts.", "rev-vdW-DF2": -0.66, "r²SCAN+rVV10": -0.94, "optB88-vdW": -0.72, "RPBE": 1.32}, {"member": "CH2CHCH2*, 3 in the cell, or 3.0 a nm²", "note": "Its own record lists doubts.", "rev-vdW-DF2": -0.52, "r²SCAN+rVV10": -0.76, "optB88-vdW": -0.52, "RPBE": 1.16}, {"member": "PF3*, 3 in the cell, or 3.0 a nm²", "note": "Its own record lists doubts.", "rev-vdW-DF2": -0.85, "r²SCAN+rVV10": -1.1, "optB88-vdW": -0.86, "RPBE": 0.7}, {"member": "I*, 5 in the cell, or 5.0 a nm²", "note": "Its own record lists doubts.", "rev-vdW-DF2": 0.15, "r²SCAN+rVV10": 0.05, "optB88-vdW": 0.08, "RPBE": 1.6}, {"member": "Cl*, 6 in the cell, or 6.0 a nm²", "note": "Its own record lists doubts.", "rev-vdW-DF2": -0.15, "r²SCAN+rVV10": -0.28, "optB88-vdW": -0.23, "RPBE": 1.17}, {"member": "CO*, 10 in the cell, or 9.9 a nm²", "note": "Its own record lists doubts.", "rev-vdW-DF2": 0.0, "r²SCAN+rVV10": -0.3, "optB88-vdW": -0.01, "RPBE": 2.1}, {"member": "F*, 10 in the cell, or 9.9 a nm²", "note": "Its own record lists doubts.", "rev-vdW-DF2": -1.25, "r²SCAN+rVV10": -1.42, "optB88-vdW": -1.32, "RPBE": 0.17}], "agreement": {"margin": 0.05, "all methods but RPBE": {"on_each_member's_sign": {"agree": 11, "disagree": 0, "too_close_to_tell": 2}, "on_each_pair's_order": {"agree": 64, "disagree": 1, "too_close_to_tell": 13}}, "all methods": {"on_each_member's_sign": {"agree": 1, "disagree": 11, "too_close_to_tell": 1}, "on_each_pair's_order": {"agree": 57, "disagree": 8, "too_close_to_tell": 13}}, "r²SCAN+rVV10 against rev-vdW-DF2": {"on_each_member's_sign": {"agree": 11, "disagree": 0, "too_close_to_tell": 2}, "on_each_pair's_order": {"agree": 67, "disagree": 1, "too_close_to_tell": 10}, "mean_difference": -0.202, "mean_absolute_difference_as_percent_of_the_mean_size": 29.6, "mean_absolute_difference_in_changes_between_members_as_percent_of_their_mean_size": 14.5}, "optB88-vdW against rev-vdW-DF2": {"on_each_member's_sign": {"agree": 12, "disagree": 0, "too_close_to_tell": 1}, "on_each_pair's_order": {"agree": 68, "disagree": 0, "too_close_to_tell": 10}, "mean_difference": -0.0346, "mean_absolute_difference_as_percent_of_the_mean_size": 5.7, "mean_absolute_difference_in_changes_between_members_as_percent_of_their_mean_size": 7.5}, "RPBE against rev-vdW-DF2": {"on_each_member's_sign": {"agree": 2, "disagree": 10, "too_close_to_tell": 1}, "on_each_pair's_order": {"agree": 63, "disagree": 4, "too_close_to_tell": 11}, "mean_difference": 1.49, "mean_absolute_difference_as_percent_of_the_mean_size": 218.1, "mean_absolute_difference_in_changes_between_members_as_percent_of_their_mean_size": 69.5}}}]}